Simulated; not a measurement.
{"formula": "Sc2HfZrN4", "space_group": "P2/m", "property": "electric field gradients and quadrupole couplings", "method": {"name": "r²SCAN", "program": "dft", "known_error": "In our tests on 74 crystals, 83 quadrupole couplings of various elements lay typically 10% from the measured ones, and within 25% four times in five, though small ones can be far off."}, "notes": ["The gradients are for atoms at rest. Vzz is the tensor's principal value of largest size. A coupling is the size of eQVzz/h, for the isotope's tabulated quadrupole moment Q (Stone, IAEA, INDC(NDS)-0833, 2021). A site's number counts its element's sites in the structure's order.", "Spin–orbit coupling is left out, which can move the gradients at and beside Hf. In our tests it moved some heavy elements' by next to nothing, and Bi's in Bi₂Se₃ by over half."], "caution": "Some of these results are doubtful; see the notes after them.", "values": {"sites": {"Sc1": {"Vzz_1e21_V_per_m2": -0.2, "asymmetry": 0.13, "Vzz_axis": "along b", "isotope": "45Sc", "quadrupole_coupling_size_MHz": 1.04, "highest_NQR_line_MHz": 0.222}, "Sc2": {"Vzz_1e21_V_per_m2": -0.2, "asymmetry": 0.61, "Vzz_axis": "at 40° to its shortest bond (to N)", "isotope": "45Sc", "quadrupole_coupling_size_MHz": 1.04, "highest_NQR_line_MHz": 0.215}, "Hf": {"Vzz_1e21_V_per_m2": -1.08, "asymmetry": 0.92, "isotope": "177Hf", "quadrupole_coupling_size_MHz": 88.0, "highest_NQR_line_MHz": 17.1}, "Zr": {"Vzz_1e21_V_per_m2": -0.45, "asymmetry": 0.36, "isotope": "91Zr", "quadrupole_coupling_size_MHz": 1.93, "highest_NQR_line_MHz": 0.566}, "N1": {"Vzz_1e21_V_per_m2": -0.25, "asymmetry": 0.03, "isotope": "14N", "quadrupole_coupling_size_MHz": 0.121, "highest_NQR_line_MHz": 0.092}, "N2": {"Vzz_1e21_V_per_m2": 0.28, "asymmetry": 0.07, "isotope": "14N", "quadrupole_coupling_size_MHz": 0.14, "highest_NQR_line_MHz": 0.108}}}, "structure": {"cell": {"a": 5.545, "b": 3.199, "c": 5.543, "beta": 109.47}, "sites": [["Sc", "1a", 0, 0, 0], ["Sc", "1e", 0.5, 0.5, 0], ["Hf", "1f", 0, 0.5, 0.5], ["Zr", "1g", 0.5, 0, 0.5], ["N", "2m", 0.2457, 0, 0.7465], ["N", "2n", 0.2471, 0.5, 0.2513]], "relaxed_in": "r²SCAN", "starting_structure": "a calculated one from the Alexandria database"}, "ground_state": {"method": "r²SCAN", "program": "dft", "energy_above_hull_meV_per_atom": 10, "magnetic_order": "none"}, "notes_on_the_results": {"notes": ["At Sc2, a coarser mesh of k-points changes the gradient by 5%.", "At Hf, Zr, N1 and N2, a coarser mesh of k-points may change the gradient by up to a quarter, or by 0.04 × 10²¹ V/m² where it is small.", "Where the asymmetry is near 1, Vzz's sign and axis say little."]}, "run_times": {"this_property": ["r²SCAN single point with electric field gradients, 2 runs (8 atoms): 14 s (1,920 k-points) and 46 s (4,368 k-points) on 16 vCPUs (AMD EPYC)."]}}